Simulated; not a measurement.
{"formula": "Ag2AuAsTe4", "space_group": "P2/m", "property": "plasma frequency and Fermi velocity", "method": {"name": "r²SCAN+rVV10", "program": "The DFT code and BoltzTraP2 26.3.1", "known_error": "In our tests on 28 metals, its plasma frequencies missed the measured ones by 13% in the median and were mostly too high, most of all in the magnets Fe and FeSn, at 1.7 and 2.6 times the measured."}, "notes": ["BoltzTraP2 interpolated the bands from 777 irreducible k-points. The sums over the Fermi surface are at 300 K, without spin–orbit coupling. The plasma frequency is Drude's, unscreened. All electrons are taken to have one mean free path λ, which isn't calculated. Correlations that make electrons heavier are left out."], "values": {"plasma_frequency_eV": 2.92, "rms_fermi_velocity_1e5_m_per_s": 6.06, "resistivity_times_mean_free_path_1e-16_ohm_m2": 36.7, "lowest_plasma_frequency_eV": 2.14, "highest_plasma_frequency_eV": 3.48, "resistivity_times_mean_free_path_along_best_axis_1e-16_ohm_m2": 27.2, "resistivity_times_mean_free_path_along_worst_axis_1e-16_ohm_m2": 60.9}, "structure": {"cell": {"a": 7.258, "b": 4.078, "c": 7.296, "beta": 110.95}, "sites": [["Ag", "1a", 0, 0, 0], ["Ag", "1e", 0.5, 0.5, 0], ["Au", "1f", 0, 0.5, 0.5], ["As", "1g", 0.5, 0, 0.5], ["Te", "2m", 0.2247, 0, 0.7138], ["Te", "2n", 0.2761, 0.5, 0.227]], "relaxed_in": "r²SCAN+rVV10", "starting_structure": "a calculated one from the Alexandria database"}, "ground_state": {"method": "r²SCAN+rVV10", "program": "dft", "energy_above_hull_meV_per_atom": 39, "magnetic_order": "none"}, "notes_on_the_results": {"notes": ["The plasma frequency is 3.48 eV along b, 2.99 at 14° from [101] and 2.14 at 13° from [10−1], with a root mean square of 2.92. On their own k-mesh, these sums have 0.22 states per eV and atom at the Fermi level.", "The resistivity times λ is 27.2 × 10⁻¹⁶ Ω m² along b, 35.0 at 12° from [101] and 60.9 at 12° from [10−1], with a harmonic mean of 36.7."]}, "run_times": {"this_property": ["r²SCAN+rVV10 single point with band energies, 5 runs (8 atoms, 240 k-points): from 12 s (bands at 113 k-points) to 26 s (bands at 777 k-points) on 16 vCPUs (AMD EPYC), summing to 92 s.", "BoltzTraP2, band interpolation and Boltzmann transport, 3 runs (8 atoms, 5 bands): from 3 s (113 irreducible k-points) to 6 s (777 irreducible k-points) on 4 vCPUs (AMD EPYC), summing to 13 s.", "Together these used 25 vCPU-minutes."]}}